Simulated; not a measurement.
{"formula": "C5H4INO", "space_group": "Pna2_1", "property": "Bader charges", "method": {"name": "r²SCAN+rVV10, with Bader's analysis of the density", "program": "our DFT code", "known_error": "In our tests on over 100 crystals, our DFT code's and VASP's mean charges of an element differed by 0.01 e in the median, and by about 0.3 e at most, in perchlorates, where our DFT code's match a calculation with all the electrons."}, "notes": ["Sites are numbered by element in the order of the structure's list, and are given only where an element's atoms differ by 0.05 e or more.", "A Bader charge is not an oxidation state: in a salt it's usually smaller, and in an alloy it also counts how the atoms share the space.", "Our own script averages the atoms' charges, and gives any maximum of the density on a bond between two like atoms of a non-metal or metalloid to those atoms.", "The values leave out spin–orbit coupling.", "The remaining notes are on the crystal's structure and ground state.", "In a crystal of molecules, the gap in r²SCAN+rVV10 was typically 35 to 45% narrower than by G₀W₀ in our tests."], "structure": {"cell": {"a": 11.414, "b": 12.785, "c": 4.217}, "sites": [["C", "4a", 0.0586, 0.1102, 0], ["C", "4a", 0.1097, 0.2589, 0.2716], ["C", "4a", 0.1747, 0.09, 0.9254], ["C", "4a", 0.2298, 0.2462, 0.2097], ["C", "4a", 0.2393, 0.6584, 0.5304], ["H", "4a", -0.0126, 0.0602, 0.9218], ["H", "4a", 0.1102, 0.8012, 0.7585], ["H", "4a", 0.1479, 0.6453, 0.4731], ["H", "4a", 0.1981, 0.0212, 0.789], ["O", "4a", 0.195, 0.8161, 0.8213], ["N", "4a", 0.0279, 0.1941, 0.1717], ["I", "4a", 0.0561, 0.3923, 0.5265]], "relaxed_in": "r²SCAN+rVV10", "starting_structure": "a measured one from the Crystallography Open Database"}, "values": {"mean_charges_e": {"C": 0.31, "H": 0.22, "O": -1.24, "N": -1.35, "I": 0.13}, "charges_of_unlike_sites_e": {"C1": 0.51, "C2": 0.42, "C3": -0.01, "C4": 0.68, "C5": -0.02, "H1": 0.07, "H2": 0.63, "H3": 0.08, "H4": 0.1}, "mean_basin_volumes_Å3": {"C": 10.4, "H": 5.5, "O": 18.0, "N": 14.7, "I": 42.1}}, "ground_state": {"method": "r²SCAN+rVV10", "program": "our DFT code", "energy_above_hull_meV_per_atom": 312, "magnetic_order": "none"}, "notes_on_the_results": {"notes": ["The basins leave out 3% of the cell, where the density is under 0.001 electrons per bohr³."]}, "run_times": {"this_property": ["Our DFT code, r²SCAN+rVV10 single point with Bader charges (48 atoms, 84 k-points): 31 s on 16 vCPUs (AMD EPYC)."]}}